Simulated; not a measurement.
{"formula": "NdAuAl", "space_group": "Pnma", "property": "Mössbauer parameters", "of": {"nucleus": "197Au"}, "method": {"name": "r²SCAN", "program": "our DFT code", "known_error": "Those of linear gold(I) were 11 to 38% too small, and those of square-planar gold(III) up to 1.9 mm/s off, most of all where the measured one is near zero."}, "notes": ["Spin–orbit coupling is left out, which can move the gradients at and beside Au. In our tests it moved some heavy elements' by next to nothing, and Bi's in Bi₂Se₃ by over half.", "Where the asymmetry is near 1, the signs and Vzz's axis say little.", "The line was fitted to shifts from −1.47 to +2.45 mm/s, so one outside that range may be further off.", "The remaining notes are on the crystal's structure and ground state.", "Nd is calculated as trivalent, with its 4f electrons held in the core, so their moment and levels are left out. Its PAW file is pslibrary's, regenerated with an added f projector that was set by agreement with VASP.", "The ground state's values with spin–orbit coupling are our DFT code's without it, plus the changes that VASP finds in r²SCAN, since our DFT code can't add it with our PAW files that hold 4f electrons in the core."], "caution": "The crystal's structure or ground state is in some doubt; see the notes after the results.", "structure": {"cell": {"a": 7.501, "b": 4.561, "c": 7.789}, "sites": [["Nd", "4c", 0.0095, 0.25, 0.195], ["Au", "4c", 0.2975, 0.25, 0.9078], ["Al", "4c", 0.1728, 0.25, 0.5807]], "relaxed_in": "r²SCAN", "starting_structure": "a calculated one from the Materials Project"}, "values": {"sites": {"Au": {"isomer_shift_mm_per_s": null, "quadrupole_splitting_mm_per_s": 0.99, "Vzz_1e21_V_per_m2": 8.13, "asymmetry": 0.98}}}, "ground_state": {"method": "r²SCAN", "program": "our DFT code", "energy_above_hull_meV_per_atom": 0, "magnetic_order_without_4f_moments": "none"}, "notes_on_the_results": {"notes": ["The parameters are for atoms at rest. Velocities are for the γ ray of 77.3 keV. The splitting has the sign of eQVzz, for the ground level's tabulated quadrupole moment Q of +547 mb (Stone, IAEA, INDC(NDS)-0833, 2021).", "At Au the isomer shift comes out as +4.92 mm/s.", "At Au the asymmetry is so near 1 that the quadrupole splitting and Vzz have no sign.", "By Löwdin's projections in our DFT code, Au's d orbitals hold 9.52 electrons, and dxy + dx²−y² − (dxz + dyz)/2 − dz² is −0.01, with z along the axis of Vzz. These counts move charge from anions to cations, so they compare only between sites with like neighbours, and to about 0.03 electron. A positive imbalance makes Vzz more positive, but uneven p orbitals, which aren't counted, often outweigh it.", "The isomer shift is against a source in Pt, from the density at the nucleus by a straight line that is fitted to the measured shifts of 12 sites. It misses those by nearly a fifth of their range, so the shift isn't given as a value. Any hyperfine field from the 4f moments of Nd is left out.", "The remaining notes are on the crystal's structure and ground state.", "Learned potentials relaxed some other structures of this formula and put them higher, and DFT didn't calculate them, so one may still be lower."]}, "run_times": {"this_property": ["Our DFT code, r²SCAN single point with electric field gradients (12 atoms, 672 k-points): 3.0 min on 4 vCPUs (Intel Xeon).", "Our DFT code, r²SCAN single point with electric field gradients on a coarser k-mesh as a check (12 atoms, 350 k-points): 40 s on 4 vCPUs (Intel Xeon).", "Our DFT code, r²SCAN single point (12 atoms, 350 k-points): 13 s on 16 vCPUs (AMD EPYC).", "Together these used 18 vCPU-minutes."]}}